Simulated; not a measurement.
{"title": "First ligand exchange, on β-Si₃N₄(0001) with 6.0 NH₂ and 6.0 NH per nm²: SiH₂(NHtBu)₂ binds at N–H and loses NHtBu as tBuNH₂", "sort": "first ligand exchange", "process": "Steps of this sort occur in a precursor's half-cycle of atomic layer deposition. These molecules and this surface are one of many combinations that were calculated for comparison, and need not be a working process.", "equation": "N–H* + SiH₂(NHtBu)₂ → N–SiH₂(NHtBu)* + tBuNH₂", "notation": "A star marks what is bound to the surface. NHtBu is tert-butylamido.", "surface": "β-Si₃N₄(0001) with 6.0 NH₂ and 6.0 NH per nm²", "molecules": ["SiH₂(NHtBu)₂, bis(tert-butylamino)silane (BTBAS)", "tBuNH₂, tert-butylamine"], "series": [{"series": "on several surfaces: SiH₂(NHtBu)₂ binds at X–H and loses NHtBu as tBuNH₂", "what_changes": "the surface", "here": "β-Si₃N₄(0001) with 6.0 NH₂ and 6.0 NH per nm²"}, {"series": "on β-Si₃N₄(0001) with 6.0 NH₂ and 6.0 NH per nm²: SiH₂L₂ binds at N–H and loses L as HL", "what_changes": "the ligand L", "here": "NHtBu"}, {"series": "on β-Si₃N₄(0001) with 6.0 NH₂ and 6.0 NH per nm²: SiH₂(NHtBu)₂ binds at N–H and loses L as HL", "what_changes": "which ligand L reacts", "here": "NHtBu"}, {"series": "on β-Si₃N₄(0001) with 6.0 NH₂ and 6.0 NH per nm²: SiH₂(NHtBu)₂ loses one NHtBu after another, the first as it arrives from the gas", "what_changes": "the number of ligands already lost", "here": 0}], "method": {"slab": "The slab was cut from the bulk crystal, with five atomic planes. Its lowest layers are held at the bulk's places, and their cut bonds are capped with H. Its top was annealed with the learned potential PET-MAD-S 1.6, and r²SCAN+rVV10 then chose among several forms. The cell has r²SCAN+rVV10's own lattice constants. The crystal's own narrow channels run straight through the slab, to its held back. For this record DFT relaxed all but the 60 held atoms of the slab's 159 (Si₄₅N₆₉H₄₅), in a periodic cell of 13.16 by 13.16 Å at 120° (1.50 nm²) that is 30 Å high.", "dft": "Plane-wave PAW DFT in our DFT code, with a cutoff of 510 eV (around which the plane waves fade out), the Γ point alone, Gaussian smearing of 0.01 eV and a dipole correction. Each gas is one molecule in a box, at the same cutoff. Structures were converged on r²SCAN+rVV10's own forces, to 0.03 eV/Å unless a doubt says otherwise, by our optimiser, in which a learned potential only chooses the next point. Each energy is then a single point with a search for lower electronic states, magnetic ones included. The values in HSE06-D3(BJ), rev-vdW-DF2, RPBE and ωB97M-V are such single points on r²SCAN+rVV10's structures, and not those methods' own minima or saddles. RPBE has no dispersion term, so can put a state that dispersion binds, as it does a large adsorbed molecule, far too high.", "search": "Paths were searched with the potential PET-MAD (PET-MAD-S 1.6, learned from r²SCAN without spin), with D3(BJ) added. From 8 choices of reacting atoms it relaxed 224 poses with the bonds half made, tried to climb from 32 of them to saddles, and drove the bonds from 20 other starts, and found 41 paths, repeats included. The choices were of these sorts: at an NH₂ bonded to one Si, with that group's own hydrogen; at an NH bonded to two Si, with that group's own hydrogen; at an NH₂ bonded to one Si, whose proton is passed on by an NH bonded to two Si; at an NH bonded to two Si, whose proton is passed on by an NH₂ bonded to one Si. A second learned potential made 189 further searches for saddles and relaxed 200 poses of the adsorbed gas. The path that is given began as the second potential's proposal. 5 of the lowest paths were then tried in DFT. The record gives one that runs downhill from the gas if there is one, and otherwise the lowest, preferring those without side reactions. Each saddle has a negative curvature in DFT, and was followed down on both sides. A lower path, or another reaction altogether, may exist. Any barrier between the gas and the path's start wasn't searched for in DFT.", "clusters": "A value “on a cluster” is the slab's in ωB97M-V, plus the named method's less ωB97M-V's on C8H27N3Si2, which is cut from each structure around the reacting atoms, with H on its 3 cut bonds. A gas is its own cluster. Those runs are our DFT code's, all-electron and scalar-relativistic, with the functionals in x2c-TZVPPall with added diffuse functions, and with no counterpoise correction. CCSD(T) is on restricted Hartree–Fock orbitals, with a frozen core and frozen natural orbitals, in x2c-TZVPPall, and MP2 adds the step to x2c-QZVPPall with diffuse functions, without extrapolating. Whatever the cluster leaves out, such as most of a molecule's binding by dispersion, stays the hybrid's. As a test of the cut, the change from r²SCAN+rVV10 to ωB97M-V in the barrier differs by 0.00 eV between cluster and slab, or 0% of that value.", "zero_point_terms": "They are harmonic, from the vibrations of 12 atoms at and around the reacting bonds, with all the others held. Each is for r²SCAN+rVV10's own states, and needn't suit a method whose value is between others. None is given for a value whose free molecule isn't wholly among those atoms.", "warnings": "The optimiser's points go through the program's interface for dynamics, which can warn of a trajectory's energy whenever the search jumps to an unrelated structure. A real change of electronic state at a given structure shows against its single point, and is then listed as a doubt."}, "known_errors": ["This sort of step missed our check against measurements. Against 4 measured apparent activation energies, of silanes with silica's OH and of water with Al–CH₃, with zero-point terms added, r²SCAN+rVV10 was off by 0.27 eV on average (31% of their mean size), and too low in 2. On the same structures the error was 0.26 eV (30%) in HSE06-D3(BJ), 0.28 eV (33%) in rev-vdW-DF2, 0.48 eV (56%) in RPBE. Of 5 differences over 0.3 eV between those cases, r²SCAN+rVV10 had the right sign in 3, and was off by 0.45 eV (55%) on average. One reference was measured in supercritical CO₂, and one is our slope through two measured rates. No barrier of a metal precursor, or on a nitride, was checked. As a rough test of energies, one molecule's ligand exchanges in r²SCAN+rVV10 released this share of a whole cycle's measured heat, which includes the film's condensation: 72% for Al₂O₃.", "In 97 random steps of this kind, searched with one potential, a second search with twice the tries found a path more than 0.1 eV lower, or one with no barrier, in 16, where barriers averaged 0.9 eV. Three slower ones hadn't ended, and neither search can find a mechanism that wasn't among its routes.", "On our structures, mostly of non-metals, VASP's single points repeated 133 of r²SCAN+rVV10's barriers to 0.008 eV on average (1% of their mean size), and 159 reaction energies to 0.012 eV (1%). A finer k-mesh moved such values by under 0.01 eV on average (under 1%), and by 0.17 eV at most.", "Energies are electronic ones, extrapolated to no smearing, with no zero-point, thermal or entropy terms and no spin–orbit coupling. They hold for this slab and coverage, and the slab's size wasn't varied for this case."], "reacting_bonds": {"site_and_mechanism": "at an NH₂ bonded to one Si, with that group's own hydrogen", "bonds_to_form": ["H137–N167", "Si160–N134"], "bonds_to_break": ["N134–H137"], "bonds_free_to_break_or_stay": ["Si160–N167"]}, "outcome": "One saddle was found on the path.", "values": [{"quantity": "barrier", "definition": "The energy of the saddle less that of the adsorbed complex. The path itself starts 0.29 eV above the latter, and no barrier between those two was calculated.", "eV": {"r²SCAN+rVV10": 1.44, "CCSD(T) on a cluster": 1.6, "HSE06-D3(BJ)": 1.41, "rev-vdW-DF2": 1.4, "RPBE": 1.76, "ωB97M-V": 1.63}, "agreement": "The slab's 4 methods with dispersion span 0.23 eV, or 16% of r²SCAN+rVV10's value.", "zero_point_term_to_add_eV": {"r²SCAN+rVV10": -0.1}}, {"quantity": "saddle's energy from the gas", "definition": "The energy of the saddle less that of the reactants apart. It's negative where the saddle lies below the gas's level.", "eV": {"r²SCAN+rVV10": 0.75, "CCSD(T) on a cluster": 0.86, "HSE06-D3(BJ)": 0.66, "rev-vdW-DF2": 0.81, "RPBE": 2.08, "ωB97M-V": 0.88}, "agreement": "The slab's 4 methods with dispersion agree on the sign, and span 0.22 eV, or 29% of r²SCAN+rVV10's value. RPBE, without dispersion, has the same sign as r²SCAN+rVV10."}, {"quantity": "reverse barrier", "definition": "The energy of the saddle less that of the path's end.", "eV": {"r²SCAN+rVV10": 1.74, "CCSD(T) on a cluster": 1.94, "HSE06-D3(BJ)": 1.75, "rev-vdW-DF2": 1.68, "RPBE": 1.9, "ωB97M-V": 1.94}, "agreement": "The slab's 4 methods with dispersion span 0.26 eV, or 15% of r²SCAN+rVV10's value.", "zero_point_term_to_add_eV": {"r²SCAN+rVV10": -0.13}}, {"quantity": "largest rise", "definition": "Each method's own largest rise from one state to a later one, between the reactants and the products, among the states that it calculated. In r²SCAN+rVV10 it's from the adsorbed complex to the saddle.", "eV": {"r²SCAN+rVV10": 1.44, "CCSD(T) on a cluster": 1.6, "HSE06-D3(BJ)": 1.41, "rev-vdW-DF2": 1.4, "RPBE": 2.08, "ωB97M-V": 1.63}, "agreement": "The slab's 4 methods with dispersion span 0.23 eV, or 16% of r²SCAN+rVV10's value.", "zero_point_term_to_add_eV": {"r²SCAN+rVV10": -0.1}}, {"quantity": "adsorption energy", "definition": "The energy of the adsorbed complex less that of the reactants apart. It's negative where the gas binds, before it reacts. Only places near the reacting sites were searched.", "eV": {"r²SCAN+rVV10": -0.69, "CCSD(T) on a cluster": -0.74, "HSE06-D3(BJ)": -0.76, "rev-vdW-DF2": -0.59, "RPBE": 0.33, "ωB97M-V": -0.74}, "agreement": "The slab's 4 methods with dispersion agree on the sign, and span 0.17 eV, or 25% of r²SCAN+rVV10's value. RPBE, without dispersion, has the opposite sign to r²SCAN+rVV10."}, {"quantity": "reaction energy", "definition": "The energy of the products apart less that of the reactants apart. It's negative where the step releases energy. The surface after was relaxed from this path's end, and may not be in its lowest form.", "eV": {"r²SCAN+rVV10": -0.44, "CCSD(T) on a cluster": -0.49, "HSE06-D3(BJ)": -0.55, "rev-vdW-DF2": -0.4, "RPBE": -0.06, "ωB97M-V": -0.46}, "agreement": "The slab's 4 methods with dispersion agree on the sign, and span 0.15 eV, or 34% of r²SCAN+rVV10's value. RPBE, without dispersion, has the same sign as r²SCAN+rVV10."}, {"quantity": "reaction energy before anything leaves", "definition": "The energy of the path's end less that of the reactants apart.", "eV": {"r²SCAN+rVV10": -0.99, "CCSD(T) on a cluster": -1.09, "HSE06-D3(BJ)": -1.1, "rev-vdW-DF2": -0.87, "RPBE": 0.18, "ωB97M-V": -1.06}, "agreement": "The slab's 4 methods with dispersion agree on the sign, and span 0.23 eV, or 23% of r²SCAN+rVV10's value. RPBE, without dispersion, has the opposite sign to r²SCAN+rVV10."}, {"quantity": "desorption energy of what leaves", "definition": "The energy of the products apart less that of the path's end. It includes the surface's relaxation afterwards, and no barrier to it was searched for.", "eV": {"r²SCAN+rVV10": 0.55, "CCSD(T) on a cluster": 0.6, "HSE06-D3(BJ)": 0.55, "rev-vdW-DF2": 0.48, "RPBE": -0.25, "ωB97M-V": 0.6}, "agreement": "The slab's 4 methods with dispersion agree on the sign, and span 0.12 eV, or 22% of r²SCAN+rVV10's value. RPBE, without dispersion, has the opposite sign to r²SCAN+rVV10."}], "rate_constants": {"about": "log₁₀ of rates in s⁻¹ over one saddle at one site, by harmonic transition-state theory. Each takes its method's energies, and r²SCAN+rVV10's quantum vibrations of the atoms that the zero-point terms cover, with those under 50 cm⁻¹ raised to that. The spread is that of the methods with dispersion. It isn't the whole error, since tunnelling, other paths, anharmonic motion and the other atoms' entropy are left out. None is given where a barrier is too low for the theory, or from a molecule that the method binds by under 3kT. They haven't been checked against measurements, and aren't rates of growth or etching.", "tables": [{"of": "From the adsorbed complex over the saddle. The molecule can desorb instead, so this doesn't rank gases by how readily they react.", "rates": [{"celsius": 100, "log10_per_second": {"r²SCAN+rVV10": -5.8, "CCSD(T) on a cluster": -7.9, "HSE06-D3(BJ)": -5.4, "rev-vdW-DF2": -5.2, "RPBE": null, "ωB97M-V": -8.2}, "spread_in_decades": 3.0}, {"celsius": 200, "log10_per_second": {"r²SCAN+rVV10": -1.9, "CCSD(T) on a cluster": -3.6, "HSE06-D3(BJ)": -1.6, "rev-vdW-DF2": -1.5, "RPBE": null, "ωB97M-V": -3.9}, "spread_in_decades": 2.4}, {"celsius": 300, "log10_per_second": {"r²SCAN+rVV10": 0.5, "CCSD(T) on a cluster": -0.9, "HSE06-D3(BJ)": 0.8, "rev-vdW-DF2": 0.9, "RPBE": null, "ωB97M-V": -1.1}, "spread_in_decades": 2.0}, {"celsius": 400, "log10_per_second": {"r²SCAN+rVV10": 2.3, "CCSD(T) on a cluster": 1.1, "HSE06-D3(BJ)": 2.5, "rev-vdW-DF2": 2.6, "RPBE": null, "ωB97M-V": 0.9}, "spread_in_decades": 1.7}]}, {"of": "Backwards from the path's end over the saddle. The molecule can desorb instead, so this doesn't rank gases by how readily they react.", "rates": [{"celsius": 100, "log10_per_second": {"r²SCAN+rVV10": -9.5, "CCSD(T) on a cluster": -12.2, "HSE06-D3(BJ)": -9.6, "rev-vdW-DF2": -8.6, "RPBE": null, "ωB97M-V": -12.1}, "spread_in_decades": 3.6}, {"celsius": 200, "log10_per_second": {"r²SCAN+rVV10": -4.8, "CCSD(T) on a cluster": -7.0, "HSE06-D3(BJ)": -5.0, "rev-vdW-DF2": -4.1, "RPBE": null, "ωB97M-V": -6.9}, "spread_in_decades": 2.9}, {"celsius": 300, "log10_per_second": {"r²SCAN+rVV10": -1.8, "CCSD(T) on a cluster": -3.6, "HSE06-D3(BJ)": -1.9, "rev-vdW-DF2": -1.3, "RPBE": null, "ωB97M-V": -3.5}, "spread_in_decades": 2.3}, {"celsius": 400, "log10_per_second": {"r²SCAN+rVV10": 0.3, "CCSD(T) on a cluster": -1.2, "HSE06-D3(BJ)": 0.2, "rev-vdW-DF2": 0.8, "RPBE": null, "ωB97M-V": -1.2}, "spread_in_decades": 2.0}]}]}, "notes": ["A separate search over sites and conformers found no product of this equation alone that lies more than 0.05 eV below this path's."], "states": {"about": "All of these are r²SCAN+rVV10's, unless a key names another method. An atom's number is its place in the cell, and a bonded neighbour is any atom within about 1.3 times the sum of the covalent radii, which at a saddle can be a mere contact. Energies count from the surface before the step, with any arriving gas far away. An imaginary wavenumber is from DFT's curvature along a direction that the optimiser's model gave, so its size is a lower limit. Stiff vibrations are the harmonic ones above 1300 cm⁻¹, of the atoms around the reacting bonds alone. A slab's gap and edges are those of the whole thin slab at its k-points, surface states and underside included, so they aren't the material's own. Where a molecule has no bound empty level, its LUMO is a state of its box. The dipole is the whole cell's, and is positive where its positive end is on top.", "in_order": [{"state": "the surface before the step", "is": "a minimum", "lengths_Å": {"N134–H137": 1.01}, "stiff_vibrations_per_cm": [1536, 3524, 3626], "bonded_neighbours_Å": {"N134": "H140 1.01, H137 1.01, Si86 1.73", "H137": "N134 1.01"}, "bader_charges_e": {"N134": -1.57, "H137": 0.36}, "gap_eV": {"r²SCAN+rVV10": 3.73, "HSE06-D3(BJ)": 4.21}, "band_edges_from_the_vacuum_eV": {"r²SCAN+rVV10": {"highest_filled": -4.25, "lowest_empty": -0.52}, "HSE06-D3(BJ)": {"highest_filled": -4.84, "lowest_empty": -0.63}}, "dipole_e_Å": 0.76}, {"state": "the arriving gas", "is": "a molecule of SiC₈H₂₂N₂", "lengths_Å": {"Si160–N167": 1.71}, "stiff_vibrations_per_cm": [1347, 1386, 2180, 2208, 3548, 3567], "bonded_neighbours_Å": {"Si160": "H161 1.48, H162 1.49, N167 1.71, N182 1.72", "N167": "H177 1.01, C164 1.47, Si160 1.71"}, "bader_charges_e": {"Si160": 3.03, "N167": -1.55}, "homo_lumo_gap_eV": {"r²SCAN+rVV10": 5.15, "HSE06-D3(BJ)": 5.53}}, {"state": "the adsorbed complex", "is": "a minimum off the path, the lowest that was found with the gas whole, which may lie at another site", "energy_eV": -0.69, "lengths_Å": {"Si160–N167": 1.74, "H192–N144": 2.33, "N167–H137": 2.36}, "bonded_neighbours_Å": {"H137": "N134 1.02", "N144": "H145 1.01, H150 1.01, Si90 1.74", "Si160": "H161 1.49, H162 1.49, N182 1.70, N167 1.74", "N167": "H177 1.01, C164 1.48, Si160 1.74", "H192": "N182 1.01"}, "bader_charges_e": {"H137": 0.39, "N144": -1.56, "Si160": 3.03, "N167": -1.53, "H192": 0.4, "sum over the atoms from the gas": 0.01}, "gap_eV": {"r²SCAN+rVV10": 3.63, "HSE06-D3(BJ)": 4.08}, "dipole_e_Å": 0.76}, {"state": "the path's start", "is": "a minimum", "energy_eV": -0.4, "lengths_Å": {"H137–N167": 4.73, "Si160–N134": 3.82, "N134–H137": 1.01, "Si160–N167": 1.72}}, {"state": "the saddle", "is": "a saddle", "energy_eV": 0.75, "lengths_Å": {"H137–N167": 1.36, "Si160–N134": 1.89, "N134–H137": 1.23, "Si160–N167": 2.01}, "angles_deg": {"N134–H137–N167": 134, "Si160–N167–H137": 71, "H137–N134–Si160": 78, "N167–Si160–N134": 75}, "imaginary_wavenumber_per_cm": 1069, "bonded_neighbours_Å": {"N134": "H140 1.03, H137 1.23, Si86 1.75, Si160 1.89", "H137": "N134 1.23", "Si160": "H161 1.50, H162 1.52, N182 1.76, N134 1.89, N167 2.01", "N167": "H177 1.02, C164 1.48, Si160 2.01"}, "bader_charges_e": {"N134": -1.89, "H137": 0.49, "Si160": 3.03, "N167": -1.33}, "gap_eV": {"r²SCAN+rVV10": 3.84, "HSE06-D3(BJ)": 4.32}, "dipole_e_Å": 0.53}, {"state": "the path's end", "is": "a minimum", "energy_eV": -0.99, "lengths_Å": {"H137–N167": 1.02, "Si160–N134": 1.71, "N134–H137": 4.25, "Si160–N167": 4.57}, "bonded_neighbours_Å": {"N134": "H140 1.02, Si160 1.71, Si86 1.73", "H137": "N167 1.02", "Si160": "H162 1.49, H161 1.50, N134 1.71, N182 1.72", "N167": "H177 1.02, H137 1.02, C164 1.48"}, "bader_charges_e": {"N134": -2.04, "H137": 0.37, "Si160": 3.03, "N167": -1.06}, "gap_eV": {"r²SCAN+rVV10": 3.73, "HSE06-D3(BJ)": 4.23}, "dipole_e_Å": 0.6}, {"state": "the surface after the step", "is": "a minimum", "lengths_Å": {"Si160–N134": 1.7}, "stiff_vibrations_per_cm": [1339, 2136, 2181, 3386, 3506], "bonded_neighbours_Å": {"N134": "H140 1.02, Si160 1.70, Si86 1.73", "Si160": "H162 1.49, H161 1.50, N134 1.70, N182 1.73"}, "bader_charges_e": {"N134": -2.05, "Si160": 3.03}, "gap_eV": {"r²SCAN+rVV10": 3.79, "HSE06-D3(BJ)": 4.25}, "band_edges_from_the_vacuum_eV": {"r²SCAN+rVV10": {"highest_filled": -4.37, "lowest_empty": -0.59}, "HSE06-D3(BJ)": {"highest_filled": -4.97, "lowest_empty": -0.72}}, "dipole_e_Å": 0.66}, {"state": "the leaving gas", "is": "a molecule of C₄H₁₁N", "lengths_Å": {"H137–N167": 1.02}, "stiff_vibrations_per_cm": [1645, 3462, 3539], "bonded_neighbours_Å": {"H137": "N167 1.02", "N167": "H177 1.02, H137 1.02, C164 1.47"}, "bader_charges_e": {"H137": 0.33, "N167": -1.03}, "homo_lumo_gap_eV": {"r²SCAN+rVV10": 5.48, "HSE06-D3(BJ)": 5.94}}]}, "structures": {"about": "Positions in Å of the reacting groups and the atoms that hold them, with the vacuum along +z. The slab is periodic in its plane, so two bonded atoms may be printed a cell apart. The minima and saddles are r²SCAN+rVV10's.", "the path's start": "Si86 1.54 9.80 13.01; N134 2.09 8.96 14.42; H137 1.76 8.02 14.56; H140 2.05 9.51 15.26; Si160 3.22 10.54 17.71; H161 2.76 9.20 18.18; H162 3.81 10.32 16.36; C163 -0.39 12.49 18.11; C164 0.45 11.21 18.19; C165 -0.17 10.14 17.28; C166 0.47 10.72 19.64; N167 1.82 11.53 17.73; H168 -1.40 12.30 18.47; H169 0.05 13.27 18.73; H170 -0.46 12.85 17.08; H171 0.43 9.23 17.30; H172 -1.18 9.89 17.62; H173 -0.23 10.50 16.25; H174 -0.55 10.51 19.99; H175 0.91 11.47 20.29; H176 1.05 9.80 19.73; H177 1.97 12.53 17.62; C178 6.21 9.53 18.43; C179 5.92 11.03 18.49; C180 6.46 11.70 17.22; C181 6.61 11.64 19.71; N182 4.47 11.29 18.61; H183 5.84 9.03 19.33; H184 5.73 9.07 17.56; H185 7.29 9.34 18.35; H186 5.99 11.29 16.33; H187 6.26 12.78 17.24; H188 7.54 11.55 17.13; H189 6.25 11.16 20.63; H190 6.41 12.71 19.77; H191 7.69 11.49 19.66; H192 4.22 11.65 19.52", "the saddle": "Si86 1.52 9.83 13.01; N134 1.84 8.92 14.48; H137 0.90 9.10 15.26; H140 1.87 7.92 14.21; Si160 2.73 9.10 16.13; H161 2.58 7.74 16.75; H162 4.11 8.91 15.51; C163 -1.28 9.84 17.77; C164 0.01 9.02 17.66; C165 -0.33 7.56 17.37; C166 0.77 9.12 18.99; N167 0.81 9.55 16.54; H168 -1.93 9.44 18.55; H169 -1.06 10.88 18.02; H170 -1.82 9.84 16.82; H171 0.58 6.96 17.29; H172 -0.95 7.14 18.17; H173 -0.88 7.47 16.43; H174 0.18 8.68 19.80; H175 0.97 10.16 19.25; H176 1.72 8.59 18.93; H177 0.64 10.55 16.45; C178 5.09 9.13 18.24; C179 4.53 10.52 17.92; C180 5.60 11.33 17.17; C181 4.21 11.24 19.23; N182 3.26 10.44 17.15; H183 4.35 8.54 18.79; H184 5.36 8.59 17.33; H185 5.98 9.22 18.87; H186 5.80 10.89 16.19; H187 5.27 12.36 17.03; H188 6.53 11.34 17.74; H189 3.50 10.66 19.82; H190 3.79 12.22 19.03; H191 5.12 11.37 19.83; H192 2.50 10.81 17.71", "the path's end": "Si86 1.52 9.82 13.03; N134 1.93 8.96 14.48; H137 -1.82 10.42 15.85; H140 1.73 7.96 14.38; Si160 2.59 9.41 15.99; H161 2.63 8.15 16.79; H162 4.00 9.87 15.88; C163 -4.07 10.50 17.18; C164 -2.63 10.51 17.72; C165 -2.25 9.10 18.17; C166 -2.54 11.47 18.91; N167 -1.66 10.94 16.70; H168 -4.78 10.11 17.91; H169 -4.38 11.51 16.90; H170 -4.12 9.88 16.27; H171 -1.23 9.08 18.54; H172 -2.92 8.74 18.96; H173 -2.31 8.39 17.34; H174 -3.25 11.18 19.69; H175 -2.78 12.49 18.59; H176 -1.54 11.47 19.33; H177 -1.84 11.91 16.45; C178 1.47 10.59 19.17; C179 2.04 11.38 17.99; C180 3.55 11.50 18.16; C181 1.42 12.78 17.96; N182 1.71 10.71 16.72; H183 0.39 10.49 19.06; H184 1.90 9.58 19.20; H185 1.68 11.09 20.12; H186 4.04 10.53 18.23; H187 4.01 12.05 17.33; H188 3.77 12.05 19.08; H189 0.34 12.70 17.80; H190 1.85 13.37 17.15; H191 1.59 13.30 18.90; H192 0.70 10.62 16.64"}, "run_times": ["search for the step's paths with the learned potential PET-MAD and D3(BJ) (192 atoms): 5,187 s on 16 vCPUs (Intel Xeon).", "first guesses at the step's saddles with the learned potential PET-MAD and D3(BJ) (192 atoms): 694 s on 16 vCPUs (AMD EPYC).", "searches for saddles and their ends with a learned potential, and not DFT, 3 runs (192 atoms): 47 to 351 s each on one shared H100.", "turning groups about their bonds, with no energies: 4 s on 4 vCPUs (AMD EPYC).", "relaxations with a learned potential, and not DFT, 2 runs (176 to 192 atoms): 48 to 66 s each on one shared H100.", "checks of the proposed structures with the learned potential PET-MAD and D3(BJ), 2 runs (192 atoms): 89 to 212 s each on 8 vCPUs (AMD EPYC).", "r²SCAN+rVV10 relaxation in our DFT code, with the learned potential PET-MAD choosing the steps, 11 runs (159 to 192 atoms): 35 to 165 s each on 16 vCPUs (AMD EPYC).", "r²SCAN+rVV10 single point in our DFT code, with a search for lower electronic states, 14 runs (159 to 192 atoms): 53 to 97 s each on 16 vCPUs (AMD EPYC, Intel Xeon).", "r²SCAN+rVV10 relaxation of a molecule in our DFT code, with the learned potential PET-MAD choosing the steps (33 atoms): 34 s on 16 vCPUs (AMD EPYC).", "r²SCAN+rVV10 single point of a molecule in our DFT code, with a search for lower electronic states (33 atoms): 30 s on 16 vCPUs (AMD EPYC).", "r²SCAN+rVV10 search for saddles and their ends in our DFT code, with the learned potential PET-MAD choosing the steps (192 atoms): 1,227 s on 16 vCPUs (AMD EPYC).", "search for the lowest product with the learned potential PET-MAD and D3(BJ) (192 atoms): 1,278 s on 16 vCPUs (AMD EPYC).", "r²SCAN+rVV10 relaxation of a molecule in our DFT code, with the learned potential PET-MAD choosing the steps, 2 runs (16 atoms): 22 s each on 8 vCPUs (AMD EPYC).", "r²SCAN+rVV10 single point of a molecule in our DFT code, with a search for lower electronic states, 2 runs (16 atoms): 22 to 25 s each on 8 vCPUs (AMD EPYC).", "rev-vdW-DF2 single point of a molecule in our DFT code, with a search for lower electronic states (33 atoms): 22 s on 16 vCPUs (AMD EPYC).", "RPBE single point of a molecule in our DFT code, with a search for lower electronic states (33 atoms): 13 s on 16 vCPUs (AMD EPYC).", "HSE06-D3(BJ) single point of a molecule in our DFT code, with a search for lower electronic states (33 atoms): 11 s on one H200.", "ωB97M-V single point of a molecule in our DFT code, with a search for lower electronic states (33 atoms): 18 s on one H200.", "rev-vdW-DF2 single point of a molecule in our DFT code, with a search for lower electronic states (16 atoms): 14 s on 8 vCPUs (AMD EPYC).", "RPBE single point of a molecule in our DFT code, with a search for lower electronic states (16 atoms): 9 s on 8 vCPUs (AMD EPYC).", "HSE06-D3(BJ) single point of a molecule in our DFT code, with a search for lower electronic states (16 atoms): 22 s on 8 vCPUs (AMD EPYC).", "ωB97M-V single point of a molecule in our DFT code, with a search for lower electronic states (16 atoms): 48 s on 8 vCPUs (AMD EPYC).", "rev-vdW-DF2 single point in our DFT code, with a search for lower electronic states (159 atoms): 37 s on 16 vCPUs (AMD EPYC).", "RPBE single point in our DFT code, with a search for lower electronic states (159 atoms): 23 s on 16 vCPUs (AMD EPYC).", "HSE06-D3(BJ) single point in our DFT code, with a search for lower electronic states (159 atoms): 14 s on one H200.", "ωB97M-V single point in our DFT code, with a search for lower electronic states (159 atoms): 23 s on one H200.", "rev-vdW-DF2 single points on 4 structures in our DFT code, with a search for lower electronic states (192 atoms): 227 s on 16 vCPUs (AMD EPYC).", "RPBE single points on 4 structures in our DFT code, with a search for lower electronic states (192 atoms): 147 s on 16 vCPUs (AMD EPYC).", "HSE06-D3(BJ) single points on 4 structures in our DFT code, with a search for lower electronic states (192 atoms): 87 s on one H200.", "ωB97M-V single points on 4 structures in our DFT code, with a search for lower electronic states (192 atoms): 109 s on one H200.", "r²SCAN+rVV10 force constants by finite differences in our DFT code, 6 runs (33 to 192 atoms): 209 to 686 s each on 16 vCPUs (AMD EPYC).", "r²SCAN+rVV10 force constants by finite differences in our DFT code (16 atoms): 70 s on 8 vCPUs (AMD EPYC).", "single points of a molecule or a capped cluster in HSE06-D3(BJ), ωB97M-V, r²SCAN+rVV10, in a triple-zeta basis, in our DFT code, 7 runs (7 to 40 atoms): 6 to 66 s each on 8 vCPUs (AMD EPYC).", "CCSD(T) of a molecule or a capped cluster in a triple-zeta basis, with MP2 in a quadruple-zeta one, in our DFT code, 2 runs (7 to 16 atoms): 10 to 39 s each on 8 vCPUs (AMD EPYC).", "CCSD(T) of a molecule or a capped cluster in a triple-zeta basis, with MP2 in a quadruple-zeta one, in our DFT code, 4 runs (33 to 40 atoms): 206 to 482 s each on 32 vCPUs (AMD EPYC).", "CCSD(T) of a molecule or a capped cluster in a triple-zeta basis, with MP2 in a quadruple-zeta one, in our DFT code (24 atoms): 154 s on 16 vCPUs (AMD EPYC)."]}